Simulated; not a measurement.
{"formula": "Na2TlMnCl6", "space_group": "R3", "property": "refractive index and optical absorption", "method": {"name": "r²SCAN+U+rVV10 by independent particles, moved to HSE06's gap, without excitons, local fields, phonons or spin–orbit coupling", "program": "dft", "known_error": "We have no test on magnets, and in our tests on 54 other crystals with direct gaps over 1.2 eV, it missed the refractive index measured below the gap by 3% on average."}, "notes": ["In a magnet one shift for all transitions is crude, and those within an ion's own shell, which colour many such crystals, are missing. If p, d or f levels of Tl form a band edge, spin–orbit coupling mixes them, which can brighten a weak or forbidden transition, though not one that parity forbids.", "HSE06 can hold up moments and open a false gap in a compound that is really a metal, as many with one d electron or a mixed valence are.", "The onsets share the error of HSE06's gap. In our tests on 44 magnetic insulators of 3d metals, HSE06 missed the measured gap, mostly an edge of absorption, by 0.7 eV on average, and was usually too wide.", "The remaining notes are on the crystal's structure and ground state.", "In our tests on five chlorides and bromides, the gap in r²SCAN with a U was up to 1.5 eV too narrow.", "r²SCAN+U+rVV10 can choose the wrong magnetic order, or give one to a crystal that really has none."], "caution": "The crystal's structure or ground state is in some doubt; see the notes after the results.", "structure": {"cell": {"a": 6.809, "c": 37.653}, "sites": [["Na", "3a", 0, 0, 0], ["Na", "3a", 0, 0, 0.2431], ["Na", "3a", 0, 0, 0.493], ["Na", "3a", 0, 0, 0.7414], ["Tl", "3a", 0, 0, 0.1472], ["Tl", "3a", 0, 0, 0.645], ["Mn", "3a", 0, 0, 0.3975], ["Mn", "3a", 0, 0, 0.897], ["Cl", "9b", 0.0034, 0.292, 0.4359], ["Cl", "9b", 0.016, 0.6722, 0.5369], ["Cl", "9b", 0.041, 0.358, 0.6135], ["Cl", "9b", 0.0474, 0.7098, 0.3567]], "relaxed_in": "r²SCAN+U+rVV10 (U = 1.7 eV on Mn)", "starting_structure": "a calculated one from the Alexandria database"}, "values": {"refractive_index_at_long_wavelengths": 1.98, "electronic_permittivity": 3.91, "refractive_index_at_589_nm": 2.08, "refractive_index_at_589_nm_by_polarisation": {"across c": 2.06, "along c": 2.11}, "birefringence_at_long_wavelengths": 0.094, "birefringence_at_589_nm": 0.052, "abbe_number": null, "onset_of_direct_absorption_at_1_per_μm_eV": 1.31, "onset_above_band_gap_eV": 0.24, "onset_of_direct_absorption_at_10_per_μm_eV": 1.36, "direct_absorption_at_589_nm_per_μm": 7.4, "efficiency_of_an_ideal_solar_cell_0.5_μm_thick_by_direct_absorption_percent": 20.3}, "ground_state": {"method": "r²SCAN+U+rVV10", "program": "dft", "energy_above_hull_meV_per_atom": 60, "magnetic_order": "antiferromagnetic"}, "notes_on_the_results": {"notes": ["Every transition is moved up by 0.53 eV, which makes the least direct gap 1.31 eV, as in HSE06. The band gap in HSE06 is 1.07 eV, and without phonons nothing is absorbed between the two.", "The transition across r²SCAN+U+rVV10's least direct gap is weak: its Kane energy 2|p|²/m is 0.02 eV, as a mean over polarisations (0.03 across c and 0.00 along c). No transition at that point up to 3.0 eV higher has a mean Kane energy of 1 eV. But absorption is strong just above that gap, so the transition across the least direct gap doesn't describe the edge.", "The polarisations' onsets lie close together: their spread, from where one reaches 1 per μm to where all do, is 0.01 eV.", "Up to 8 eV, the mean ε₂, smoothed by 0.1 eV, has 6 peaks, of which the lowest in energy and the most prominent are 2.8 at 1.4 eV, 1.4 at 2.2 eV, 1.0 at 3.5 eV and 2.6 at 6.2 eV.", "Light of 589 nm lies above the direct gap, so the index there is the real part of a complex one, which we haven't tested and which can change fast with the wavelength. The mean index doesn't rise from 656 nm to 486, where it is 1.99 and 1.76, so it has no Abbe number.", "Sunlight (AM1.5G) offers 45.0 mA/cm² above the band gap of 1.07 eV, of which a film 500 nm thick on a mirror, with no reflection at its front, absorbs 28.8 by direct transitions. With only the radiative loss of a perfect absorber with that gap, a film's efficiency would be 20.3%.", "The remaining notes are on the crystal's structure and ground state.", "The crystal's relaxation began in space group P1 with 10 atoms in the primitive cell, and ended within 0.03 Å of the higher symmetry of space group R3.", "Against the structure on which the magnetic orders were first compared, the lowest one's relaxation strains the crystal by up to 2.3% and shifts atoms by up to 0.33 Å."]}, "run_times": {"this_property": ["HSE06 single point with band energies, 2 runs (40 atoms, 9 k-points, bands at 8 k-points, spin-polarised): 6.0 to 7.5 min each on 32 vCPUs (Intel Xeon).", "PBEsol+U single point, 2 runs (40 atoms, 9 k-points, spin-polarised): 18 to 21 s each on 16 vCPUs (Intel Xeon).", "PBEsol+U search for the lowest filling of the orbitals (40 atoms, 9 k-points, spin-polarised, light settings): 2.9 min on 16 vCPUs (Intel Xeon).", "r²SCAN+U+rVV10 single point with independent-particle optics (40 atoms, 48 k-points, 24-point k-mesh for the optics, 378 bands, k·p interpolation between the k-points, spin-polarised): 12 min on 16 vCPUs (Intel Xeon).", "r²SCAN+U+rVV10 single point with independent-particle optics (40 atoms, 48 k-points, 1 k-point for the optics, 79 empty bands, spin-polarised): 6.7 min on 16 vCPUs (Intel Xeon).", "Together these used 13 vCPU-hours."]}}